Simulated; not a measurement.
{"film": "amorphous In–Ga–Zn oxide (In:Ga:Zn = 4:2:3)", "defect": "one added H", "method": "Plane-wave PAW DFT in VASP 6.6.1, with the potentials In_d, Ga_d_GW, Zn, O and H, at 450 eV, in a periodic amorphous cell of about 72 metal atoms, made self-consistent at the one k-point (¼, ¼, ¼). Each run begins with a rough one in PBEsol, which in a charged cell gives a BRMIX warning, as it starts from neutral atoms. Every run is a single point at a structure that r²SCAN relaxed in our DFT code, in a cell that a learned potential had quenched. A defect's structure is a minimum from a search about one site. It needn't be the lowest there, nor its charge the stable one. The cell has one defect for about 100 O, and a uniform background cancels any charge. Its O are matched to the perfect film's by the least movement, which also names any vacant site, and a distance from the defect is from the nearest of that site and its H. r²SCAN and LAK are meta-GGAs, and HSE06 is a screened hybrid. A shift is a core electron's binding energy, as XPS sees it, less its element's mean in the perfect cell. An initial-state shift has no hole, and is that of the depth of r²SCAN's 1s level, for the metals too. A shift with the hole comes from the cost in total energy of taking an electron from one atom's O 1s, In 3d, Ga 2p or Zn 2p shell and out of the cell, while the valence electrons relax, without spin, and the atoms and the other core electrons are held. That cost less the 1s level's depth is set against its mean over eight O, or two atoms of that metal, drawn at random from the perfect cell, and the difference is added to the initial-state shift. A defect's cell is aligned with the perfect one on the levels of the half of the atoms that lie furthest from the defect. The atoms described are any hydroxyl's O, the nearest metal to any H on metal and, where electrons are trapped, the nearby metal or pair of metals whose spheres gain most s electrons in r²SCAN. Beside an H, those must also match the metals that hold the electrons in our DFT code. If that leaves no O or no metal, the most changed one is added, which is that within 4 Å whose 1s level the defect moves most, up or down. In, Ga and Zn count as bonded to O within 2.65, 2.35 and 2.5 Å, and to H within 2.45, 2.2 and 2.25, and H to O within 1.3.", "film's_making": "The film is modelled by 6 cubic, periodic and stoichiometric cells of 168 atoms, with no surface and no hydrogen of their own. A learned potential cooled each from a melt, at 10 K/ps from 1,900 to 700 K, at no pressure. 2 more of this film's cells were dropped for beginning to crystallise. r²SCAN relaxed the cells to zero pressure, though a cube keeps a shear stress of about 1 GPa, and aged them: it put a vacancy (neutral, and +2) or a proton at each O, or a hydride beside each metal atom, relaxed, undid that and relaxed again, and kept any form that was over 0.04 eV lower with no O–O or metal–metal bond. A wider search can still find lower ones. A sputtered or ALD film isn't made so, and its structure may differ.", "known_errors": "An initial-state shift can have the wrong sign beside a defect: in our first 450 or so defects, r²SCAN's hole added 0.4 to 1.0 eV at a hydroxyl, and took 0.3 to 1.0 eV from a metal with trapped electrons, 0.2 ± 0.1 from a hydride's metal and 0.1 ± 0.2 from an O beside a vacancy. Beside a charged defect that was alone, with no free carriers, the shifts would be roughly 0.2 eV higher for each positive charge and lower for each negative one, which can be 100% of them, and that isn't added. The few drawn atoms leave the zero of the shifts with a hole unsure by about 0.04 eV, or 8% of a shift of 0.5 eV. In five defects' cells, a cutoff of 600 eV or four k-points moved r²SCAN's shifts by at most 0.01 eV, or 2% of their mean size. Between gases, such shifts were within about 5% of those of PySCF with all electrons, though each metal had only two or three gases. No larger cell was tried, and no second code has repeated a film.", "lab_check": "Against hydroxyls' measured O 1s shifts in eight crystalline hydroxides and oxyhydroxides, r²SCAN's were 14% (0.16 eV) off on average, mostly too small, which passes our bar of 25%. LAK's and HSE06's were 12% off. In amorphous InGaZnO₄, ZnGa₂O₄ and ZnAl₂O₄, seven separations of O 1s from a metal's line, less the same in that metal's own oxide, were 92% (0.23 eV) off in r²SCAN, which misses that bar, though the sources themselves scatter by 0.1 to 0.3 eV. The shifts of metal–metal bonds in GaSe and InSe had the right sign and were 33% too small, but are too few for a test. No shift at a vacancy or a hydride was checked.", "series": "XPS shifts: added H atoms in amorphous In–Ga–Zn oxide (In:Ga:Zn = 4:2:3)", "cell": {"name": "cell 3, site 147", "atoms_with_no_defect": "In32 Ga16 Zn24 O96", "side_Å": 13.0, "film's_density_g/cm³": 6.04}, "charge": "−1", "hydrogen_is": "a hydroxyl", "atoms_within_4_Å_of_the_defect_or_described_below,_by_their_numbers_in_this_cell,_xyz_in_Å": "H 168: 0.00 0.00 0.00; O 155: 0.91 0.27 -0.26; O 142: -1.99 -0.40 0.19; Zn 52: 0.86 -0.67 -2.38; In 23: 0.86 2.46 -0.42; In 31: 2.29 -0.65 1.24; O 147: -0.95 2.44 0.80; Ga 41: -2.42 1.38 0.51; O 161: -1.02 -0.05 -2.69; O 145: 0.92 -1.86 2.21; Ga 33: -2.12 -2.07 0.99; O 139: -0.84 -3.26 0.31; O 164: 1.95 0.96 2.67; In 25: -2.89 -0.48 -1.87; O 98: 0.82 -2.63 -2.43; O 90: 3.11 -1.98 -0.17; O 83: -0.11 3.00 -2.19; O 122: -3.06 1.79 -1.20; Ga 43: -0.59 -3.37 -1.53; O 143: -1.76 -2.18 2.77; In 4: 0.51 2.40 3.12; O 119: 1.53 3.41 1.37; In 5: 2.78 1.24 -3.25", "about_this_form": ["In r²SCAN this form's highest filled level lies over the conduction edge or within 0.3 eV of it, so in a larger cell the band may take its electrons.", "Its H is bonded as at charge +1, and metals nearby trap the two further electrons. Except in Ga-rich films with no In, such forms nearly always lie over their site's form at +1 in HSE06, even with the Fermi level at the conduction edge."], "atoms": [{"line": "O 1s of atom 155", "is": "a hydroxyl's O", "neighbours_(and_how_many_O_each_metal_has)": "In at 2.20 Å (5 O), In at 2.23 Å (6 O), Zn at 2.31 Å (3 O); H at 0.981 Å", "from_the_defect_Å": 0.98, "in_the_perfect_film": "Zn at 1.87 Å (3 O), In at 2.08 Å (5 O), In at 2.14 Å (6 O)", "moved_from_there_Å": 0.38, "initial-state_shift_in_r²SCAN_eV": 1.05, "of_which_the_change_from_the_perfect_film_eV": 1.14, "shift_with_the_hole_eV": {"r²SCAN": 1.41, "LAK": 1.51, "HSE06": 1.41}}, {"line": "In 3d of atom 5", "is": "a metal with a share of the trapped electrons", "neighbours": "O at 2.18, 2.23, 2.23, 2.24 and 2.41 Å; nearest metal Zn at 2.85 Å", "from_the_defect_Å": 4.45, "in_the_perfect_film": "O at 2.10, 2.12, 2.12, 2.13 and 2.20 Å; nearest metal Ga at 3.06 Å", "moved_from_there_Å": 0.51, "s_electrons_gained_in_r²SCAN": 0.07, "initial-state_shift_in_r²SCAN_eV": -0.1, "of_which_the_change_from_the_perfect_film_eV": -0.29, "shift_with_the_hole_eV": {"r²SCAN": -0.76, "LAK": -0.77, "HSE06": -0.88}}], "other_atoms_within_4_Å": {"columns": "the atom (and its neighbours), its distance from the defect in Å, its initial-state shift in r²SCAN, and the change in that from the perfect film, in eV", "rows": ["O 142 (InGa2) 2.03 0.42 0.22", "Zn 52 (3 O) 2.62 0.59 -0.12", "In 23 (5 O) 2.64 0.42 0.20", "In 31 (6 O) 2.68 -0.18 0.22", "O 147 (InGaZn) 2.74 0.17 0.08", "Ga 41 (4 O) 2.83 -0.01 0.11", "O 161 (In2Zn) 2.88 -0.40 -0.28", "O 145 (In3) 3.03 -0.72 0.04", "Ga 33 (4 O) 3.12 -0.14 0.10", "O 139 (InGa2) 3.38 0.18 -0.01", "O 164 (In3Zn) 3.44 -0.30 0.03", "In 25 (6 O) 3.48 -0.10 -0.03", "O 98 (InGaZn) 3.67 -0.09 -0.17", "O 90 (InZn2) 3.69 -0.34 0.11", "O 83 (In2Zn2) 3.72 0.20 -0.16", "O 122 (InGaZn2) 3.74 0.20 0.04", "Ga 43 (4 O) 3.74 0.17 -0.04", "O 143 (In3Ga) 3.95 -0.21 -0.03", "In 4 (5 O) 3.97 -0.35 -0.01", "O 119 (In3Zn) 3.98 0.17 0.02"]}, "initial-state_shifts_in_r²SCAN_of_the_cell's_95_O_other_than_a_hydroxyl's": {"mean_change_from_the_perfect_film_of_the_12_within_4_Å_eV": -0.01, "greatest_eV": {"here": 0.99, "at_the_same_sites_in_the_perfect_film": 1.06}, "number_over_+0.8_eV": {"here": 1, "at_the_same_sites_in_the_perfect_film": 2}}, "rough_addition_to_the_shifts_beside_the_defect_if_it_were_alone,_with_no_background_or_free_carriers,_as_a_point_charge_in_the_film's_calculated_static_permittivity_eV": -0.2, "mean_seconds_for_one_hole_on_16_vCPUs,_with_the_last_two_starting_from_r²SCAN's_orbitals": {"the start in PBEsol": 342, "r²SCAN": 643, "LAK": 746, "HSE06": 3689}, "run_times": ["r²SCAN ground state, with core levels and field gradients, in VASP, 2 runs (168 to 169 atoms): 706 to 1,022 s each on 16 vCPUs (AMD EPYC).", "single points with a core hole in r²SCAN, then LAK, then HSE06, in VASP, 2 runs (169 atoms): 5,033 to 5,810 s each on 16 vCPUs (Intel Xeon).", "LAK ground state, with core levels and field gradients, in VASP (169 atoms): 664 s on 16 vCPUs (Intel Xeon).", "HSE06 ground state, with core levels and field gradients, in VASP (169 atoms): 3,848 s on 16 vCPUs (AMD EPYC)."]}